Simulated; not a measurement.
{"formula": "Fe10OF19", "space_group": "P1", "property": "relaxed structure and formation energy", "method": {"name": "r²SCAN+U (U = 2.5 eV on Fe)", "program": "dft", "known_error": "On oxides and halides with a U in our tests, it missed measured formation enthalpies by 0.03 eV per atom and volumes by 1% on average. Its competing phases and elements may have used any of our builds. Put on one zero, their energies agreed within 0.13 meV per atom in nine of ten, but about one magnetic run in fifty ended in another state."}, "notes": ["A learned potential took the relaxation's first steps, and DFT finished it. No distortion of lower symmetry was looked for, except any that an order of spins or orbitals brings, so the crystal may be unstable against one.", "The hull is built from a list of measured and predicted phases of these elements, in the same method. Most of those were relaxed by a learned potential and then loosely by DFT, which in a few left the potential's cell as it was.", "The energies of the metals with a U, and of O₂, F₂ and Cl₂, each have a shift that is fitted to measured formation enthalpies.", "In our tests on fluorides of Cr and Co, the method favoured the metal's higher valence by about 0.2 eV per metal atom, which bears on the energy above the hull.", "A label such as Fe1 counts that element's sites, in the structure's order.", "The formation energy is relative to Fe's fitted energy, O₂'s fitted energy and F₂'s fitted energy.", "In our tests on five chlorides and bromides, the gap in r²SCAN with a U was up to 1.5 eV too narrow. We have tested no fluoride, whose gap may be several eV too narrow.", "r²SCAN+U can choose the wrong magnetic order, or give one to a crystal that really has none."], "caution": "Some of these results are doubtful; see the notes after them.", "structure": {"cell": {"a": 4.703, "b": 8.066, "c": 9.961, "alpha": 73.79, "beta": 89.63, "gamma": 89.74}, "sites": [["Fe", "1a", 0, 0, 0], ["Fe", "1a", -0.0054, 0.3764, 0.8127], ["Fe", "1a", 0.4624, 0.0919, 0.724], ["Fe", "1a", 0.4714, 0.2897, 0.1187], ["Fe", "1a", 0.4784, 0.491, 0.5146], ["Fe", "1a", 0.4808, 0.8925, 0.3155], ["Fe", "1a", 0.4836, 0.6859, 0.9125], ["Fe", "1a", 0.9742, 0.79, 0.6178], ["Fe", "1a", 0.973, 0.1902, 0.4202], ["Fe", "1a", 0.9761, 0.5969, 0.2134], ["O", "1a", 0.1757, 0.1376, 0.8478], ["F", "1a", 0.174, 0.9496, 0.436], ["F", "1a", 0.1711, 0.3526, 0.2368], ["F", "1a", 0.1779, 0.55, 0.6336], ["F", "1a", 0.1807, 0.7636, 0.0307], ["F", "1a", 0.2621, 0.0484, 0.1402], ["F", "1a", 0.2823, 0.654, 0.33], ["F", "1a", 0.2713, 0.45, 0.9395], ["F", "1a", 0.2793, 0.2505, 0.535], ["F", "1a", 0.2842, 0.8432, 0.7348], ["F", "1a", 0.6779, 0.3326, 0.6946], ["F", "1a", 0.6889, 0.9215, 0.9008], ["F", "1a", 0.6711, 0.1331, 0.2995], ["F", "1a", 0.6763, 0.532, 0.0964], ["F", "1a", 0.6806, 0.7322, 0.493], ["F", "1a", 0.7707, 0.0301, 0.6011], ["F", "1a", 0.7704, 0.2111, 1.0065], ["F", "1a", 0.7803, 0.4359, 0.3931], ["F", "1a", 0.7848, 0.6203, 0.7969], ["F", "1a", 0.784, 0.8471, 0.1834]], "relaxed_in": "r²SCAN+U (U = 2.5 eV on Fe)", "before_relaxation": {"source": "a calculated one from the Materials Project", "space_group": "P1", "cell": {"a": 4.792, "b": 8.165, "c": 10.134, "alpha": 73.09, "beta": 89.48, "gamma": 89.68}, "sites": [["Fe", "1a", 0, 0, 0], ["Fe", "1a", 0, 0.3856, 0.807], ["Fe", "1a", 0.4626, 0.1002, 0.7184], ["Fe", "1a", 0.4839, 0.2944, 0.1068], ["Fe", "1a", 0.4847, 0.4954, 0.507], ["Fe", "1a", 0.4867, 0.8952, 0.3062], ["Fe", "1a", 0.488, 0.6936, 0.9074], ["Fe", "1a", 0.9798, 0.7966, 0.6084], ["Fe", "1a", 0.9809, 0.1932, 0.4088], ["Fe", "1a", 0.9849, 0.5962, 0.2067], ["O", "1a", 0.1915, 0.1535, 0.8244], ["F", "1a", 0.1829, 0.9547, 0.4293], ["F", "1a", 0.1845, 0.3546, 0.2297], ["F", "1a", 0.185, 0.5574, 0.626], ["F", "1a", 0.1861, 0.7542, 0.0266], ["F", "1a", 0.2853, 0.0544, 0.1309], ["F", "1a", 0.2854, 0.6546, 0.328], ["F", "1a", 0.2858, 0.4584, 0.9285], ["F", "1a", 0.2933, 0.2459, 0.5316], ["F", "1a", 0.2936, 0.8639, 0.7224], ["F", "1a", 0.6806, 0.326, 0.6866], ["F", "1a", 0.6808, 0.9401, 0.8794], ["F", "1a", 0.6845, 0.1349, 0.2884], ["F", "1a", 0.6848, 0.5352, 0.0881], ["F", "1a", 0.6845, 0.7349, 0.4874], ["F", "1a", 0.7714, 0.0375, 0.5929], ["F", "1a", 0.7842, 0.2354, 0.988], ["F", "1a", 0.787, 0.434, 0.3886], ["F", "1a", 0.7883, 0.6326, 0.7869], ["F", "1a", 0.788, 0.8371, 0.1841]]}}, "values": {"formation_energy_eV_per_atom": -2.482, "energy_above_hull_meV_per_atom": 14, "band_gap_eV": 1.28, "density_g_per_cm3": 4.28, "volume_Å3_per_atom": 12.1, "magnetic_order": "antiferromagnetic", "kind_of_order_is_decided_in_this_method": true, "net_moment_μB_per_formula_unit": 0.0, "dimensions_of_bonding": 3, "is_polar": true, "nearest_neighbours_Å": {"Fe–O": 1.81, "Fe–F": 1.97}, "neighbours": {"Fe1 and Fe3": "1 O at 1.81 to 1.92 Å and 5 F at 1.97 to 2.19 Å [FeOF₅ octahedron, uneven bonds, angles 77 to 106°]", "Fe2": "5 F at 2.00 to 2.27 Å and 1 O at 2.04 Å [FeF₅O octahedron, uneven bonds, angles 75 to 110°]", "Fe4, Fe5, Fe6, Fe7, Fe8, Fe9 and Fe10": "6 F at 1.98 to 2.16 Å [FeF₆ octahedron, angles 74 to 106°]", "O": "3 Fe (1 at 1.81, 1 at 1.92 and 1 at 2.04 Å)", "F1, F2, F3, F4, F5, F6, F7, F8, F9, F10, F11, F12, F13, F14, F15, F17 and F18": "3 Fe at 1.97 to 2.19 Å", "F16": "3 Fe (1 at 2.00, 1 at 2.03 and 1 at 2.27 Å, the nearest two 142° apart)", "F19": "3 Fe (1 at 2.03 and 2 at 2.15 Å)"}, "shortest_distances_of_other_pairs_Å": {"Fe–Fe": 3.09}, "lowest_mixture_of_other_formulas": [{"formula": "FeF2", "space_group": "P4_2/mnm", "share_of_atoms": 0.9, "formation_energy_eV_per_atom": -2.537, "structure_is_from": "the Materials Project"}, {"formula": "Fe2O3", "space_group": "R-3c", "share_of_atoms": 0.056, "formation_energy_eV_per_atom": -1.703, "structure_is_from": "the Materials Project"}, {"formula": "FeF3", "space_group": "R-3c", "share_of_atoms": 0.044, "formation_energy_eV_per_atom": -2.638, "structure_is_from": "the Materials Project"}], "energy_above_that_mixture_meV_per_atom": 14}, "notes_on_the_results": {"notes": ["Through its 0 to 1 O and 5 to 6 F, each Fe shares edges with 2 Fe, and corners with 8 Fe (Fe–O/F–Fe 121 to 142°).", "Another structure of this formula, one from the Materials Project in space group Amm2, lies 3 meV per atom below the crystal, which counts as a tie, and has nearly the same volume.", "Occupations of the d shells' natural orbitals, out of 1 for each spin, with U = 2.5 eV on Fe: Fe1, majority 1.00 × 2, 0.99 × 3 and minority 0.25, 0.17, 0.16, 0.15, 0.05; Fe2, majority 1.00 × 3, 0.99 × 2 and minority 0.99, 0.10, 0.06, 0.04, 0.02; Fe3, majority 1.00 × 3, 0.99, 0.98 and minority 0.99, 0.12, 0.05, 0.04 × 2; Fe4, majority 1.00 × 4, 0.99 and minority 0.99, 0.10, 0.06, 0.03 × 2. Other sites are left out.", "The electrons with a U may settle in several states, and this is the lowest that a search found in this cell.", "Whether the band gap is direct is left open, since the calculated cell, of 60 atoms, is nearly 10 copies of a smaller one, whose bands it folds together."]}, "run_times": {"relaxation_and_ground_state": ["The learned potential PET-OMat, first guess at the structure, which DFT may not use (30 atoms): 12 s on 4 vCPUs (AMD EPYC).", "r²SCAN+U single point, 25 runs: from 24 s (60 atoms, 8 k-points, spin-polarised, light settings) to 8.6 min (60 atoms, 30 k-points, spin-polarised, light settings) on 16 vCPUs (Intel Xeon), summing to 1.9 h.", "r²SCAN+U single point (60 atoms, 30 k-points, spin-polarised, light settings): 3.2 min on 32 vCPUs (Intel Xeon).", "r²SCAN+U search for the lowest filling of the orbitals (30 atoms, 8 k-points, spin-polarised, light settings): 55 min on 4 vCPUs (Intel Xeon).", "r²SCAN+U search for the lowest filling of the orbitals (60 atoms, 6 k-points, spin-polarised, light settings): 11 min on 16 vCPUs (Intel Xeon).", "r²SCAN+U relaxation, 6 runs (spin-polarised): from 9.8 min (60 atoms, 30 k-points, 8 steps) to 30 min (60 atoms, 30 k-points, 9 steps) on 16 vCPUs (Intel Xeon), summing to 91 min.", "r²SCAN+U single point, with its SCF unconverged, 15 runs (spin-polarised): from 12 min (60 atoms, 32 k-points, light settings) to 85 min (60 atoms, 56 k-points) on 16 vCPUs (Intel Xeon), summing to 9.3 h.", "r²SCAN+U single point, 17 runs (spin-polarised): from 11 min (60 atoms, 32 k-points, light settings) to 44 min (60 atoms, 60 k-points) on 32 vCPUs (Intel Xeon), summing to 7.8 h.", "r²SCAN+U single point, 28 runs (spin-polarised): from 3.5 min (30 atoms, 60 k-points, light settings) to 22 min (60 atoms, 30 k-points, light settings) on 16 vCPUs, summing to 5.0 h.", "r²SCAN+U single point with band energies, 2 runs (60 atoms, 60 k-points, spin-polarised): 11 min (bands at 57 k-points) and 13 min (bands at 39 k-points) on 16 vCPUs (Intel Xeon).", "Together these used 546 vCPU-hours."]}}